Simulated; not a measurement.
{"formula": "C4H6FKN2O6S", "space_group": "P-1", "property": "electric field gradients and quadrupole couplings", "method": {"name": "r²SCAN+rVV10", "program": "dft", "known_error": "In our tests on 74 crystals, 83 quadrupole couplings of various elements lay typically 10% from the measured ones, and within 25% four times in five, though small ones can be far off."}, "notes": ["The gradients are for atoms at rest. Vzz is the tensor's principal value of largest size. A coupling is the size of eQVzz/h, for the isotope's tabulated quadrupole moment Q (Stone, IAEA, INDC(NDS)-0833, 2021). A site's number counts its element's sites in the structure's order.", "Our tests had no ²H, and no ¹⁴N in a molecule. Where water or a CH₃, NH₃ or NH₄ group turns, a measured coupling is an average, and can be far smaller.", "The remaining notes are on the crystal's structure and ground state.", "The gap in r²SCAN+rVV10 is typically 20 to 30% too narrow, by our tests."], "caution": "Some of these results are doubtful; see the notes after them.", "structure": {"cell": {"a": 6.538, "b": 8.307, "c": 8.831, "alpha": 70.78, "beta": 74.01, "gamma": 71.89}, "sites": [["K", "2i", 0.1731, 0.152, 0.4166], ["C", "2i", 0.3077, 0.2964, 0.903], ["C", "2i", 0.3754, 0.7169, 0.3336], ["C", "2i", 0.4779, 0.5452, 0.7688], ["C", "2i", 0.4817, 0.8176, 0.1688], ["O", "2i", 0.0485, 0.4835, 0.1934], ["O", "2i", 0.034, 0.7963, 0.116], ["O", "2i", 0.0709, 0.9323, 0.7344], ["O", "2i", 0.1856, 0.3344, 0.6261], ["O", "2i", 0.272, 0.7861, 0.4427], ["O", "2i", 0.4846, 0.6966, 0.7514], ["N", "2i", 0.3552, 0.4552, 0.8985], ["N", "2i", 0.3968, 0.5447, 0.3469], ["H", "2i", 0.0427, 0.0096, 0.8038], ["H", "2i", 0.2082, 0.848, 0.7556], ["H", "2i", 0.2452, 0.231, 1.029], ["H", "2i", 0.2571, 0.5182, 0.9835], ["H", "2i", 0.313, 0.4743, 0.4512], ["H", "2i", 0.365, 0.8585, 0.0871], ["S", "2i", 0.0824, 0.3416, 0.7947], ["F", "2i", 0.4832, 0.0337, 0.8145]], "relaxed_in": "r²SCAN+rVV10", "starting_structure": "a measured one from the Crystallography Open Database"}, "values": {"sites": {"K": {"Vzz_1e21_V_per_m2": 1.38, "asymmetry": 0.95, "isotope": "39K", "quadrupole_coupling_size_MHz": 2.02, "highest_NQR_line_MHz": 1.15}, "C1": {"Vzz_1e21_V_per_m2": -2.21, "asymmetry": 0.94}, "C2": {"Vzz_1e21_V_per_m2": 3.75, "asymmetry": 0.51}, "C3": {"Vzz_1e21_V_per_m2": 2.5, "asymmetry": 0.63}, "C4": {"Vzz_1e21_V_per_m2": 5.15, "asymmetry": 0.29}, "O1": {"Vzz_1e21_V_per_m2": 11.9, "asymmetry": 0.1, "isotope": "17O", "quadrupole_coupling_size_MHz": 7.38, "highest_NQR_line_MHz": 2.21}, "O2": {"Vzz_1e21_V_per_m2": 12.2, "asymmetry": 0.09, "isotope": "17O", "quadrupole_coupling_size_MHz": 7.54, "highest_NQR_line_MHz": 2.26}, "O3": {"Vzz_1e21_V_per_m2": -13.8, "asymmetry": 0.83, "isotope": "17O", "quadrupole_coupling_size_MHz": 8.55, "highest_NQR_line_MHz": 2.33}, "O4": {"Vzz_1e21_V_per_m2": 12.5, "asymmetry": 0.15, "isotope": "17O", "quadrupole_coupling_size_MHz": 7.71, "highest_NQR_line_MHz": 2.3}, "O5": {"Vzz_1e21_V_per_m2": -15.1, "asymmetry": 0.1, "isotope": "17O", "quadrupole_coupling_size_MHz": 9.37, "highest_NQR_line_MHz": 2.8}, "O6": {"Vzz_1e21_V_per_m2": -13.3, "asymmetry": 0.58, "isotope": "17O", "quadrupole_coupling_size_MHz": 8.26, "highest_NQR_line_MHz": 2.34}, "N1": {"Vzz_1e21_V_per_m2": -9.0, "asymmetry": 0.36, "Vzz_axis": "at 83° to the line to its nearest atom, an H", "isotope": "14N", "quadrupole_coupling_size_MHz": 4.45, "highest_NQR_line_MHz": 3.74}, "N2": {"Vzz_1e21_V_per_m2": -6.59, "asymmetry": 0.44, "Vzz_axis": "at 90° to the line to its nearest atom, an H", "isotope": "14N", "quadrupole_coupling_size_MHz": 3.26, "highest_NQR_line_MHz": 2.8}, "H1": {"Vzz_1e21_V_per_m2": 3.79, "asymmetry": 0.12, "isotope": "2H", "quadrupole_coupling_size_MHz": 0.262, "highest_NQR_line_MHz": 0.204}, "H2": {"Vzz_1e21_V_per_m2": 3.79, "asymmetry": 0.11, "isotope": "2H", "quadrupole_coupling_size_MHz": 0.262, "highest_NQR_line_MHz": 0.204}, "H3": {"Vzz_1e21_V_per_m2": 2.62, "asymmetry": 0.03, "isotope": "2H", "quadrupole_coupling_size_MHz": 0.181, "highest_NQR_line_MHz": 0.138}, "H4": {"Vzz_1e21_V_per_m2": 3.29, "asymmetry": 0.17, "isotope": "2H", "quadrupole_coupling_size_MHz": 0.227, "highest_NQR_line_MHz": 0.18}, "H5": {"Vzz_1e21_V_per_m2": 2.79, "asymmetry": 0.19, "isotope": "2H", "quadrupole_coupling_size_MHz": 0.193, "highest_NQR_line_MHz": 0.154}, "H6": {"Vzz_1e21_V_per_m2": 2.49, "asymmetry": 0.09, "isotope": "2H", "quadrupole_coupling_size_MHz": 0.172, "highest_NQR_line_MHz": 0.133}, "S": {"Vzz_1e21_V_per_m2": 1.19, "asymmetry": 0.99, "isotope": "33S", "quadrupole_coupling_size_MHz": 1.99, "highest_NQR_line_MHz": 1.15}, "F": {"Vzz_1e21_V_per_m2": 29.1, "asymmetry": 0.04}}}, "ground_state": {"method": "r²SCAN+rVV10", "program": "dft", "energy_above_hull_meV_per_atom": 135, "magnetic_order": "none"}, "notes_on_the_results": {"notes": ["By Löwdin's projections, N1's p orbital along the axis of Vzz holds 1.64 electrons, and the two across it 1.23 each on average; N2's p orbital along the axis of Vzz holds 1.58 electrons, and the two across it 1.25 each on average. These counts move charge from anions to cations, so they compare only between sites with like neighbours, and to about 0.03 electron. In our tests such counts followed large changes of a gradient, but not always those of about 10%.", "Where the asymmetry is near 1, Vzz's sign and axis say little.", "The remaining notes are on the crystal's structure and ground state.", "Its volume ends 5% smaller than in the measured structure from which it began. The calculation leaves out thermal and zero-point expansion."]}, "run_times": {"this_property": ["r²SCAN+rVV10 single point with electric field gradients (42 atoms, 100 k-points): 28 s on 16 vCPUs (AMD EPYC).", "r²SCAN+rVV10 single point (42 atoms, 100 k-points): 41 s on 16 vCPUs (AMD EPYC).", "Together these used 18 vCPU-minutes."]}}